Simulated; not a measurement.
{"formula": "Ta4W3Rh", "space_group": "Pmmm", "property": "optical response and colour of a metal", "method": {"name": "r²SCAN", "program": "dft", "known_error": "In our tests on 21 metals, its reflectance near 633 nm missed the measured one by 4 percentage points in the median, but by 19 to 28 in copper, TiN and AuAl₂, and in an earlier test by 38 in VN."}, "notes": ["The spectrum is that of independent particles, without local fields or spin–orbit coupling. The free electrons' damping isn't calculated, but taken as 0.1 eV. The transitions between bands are smeared by 0.1 eV, and their lifetimes, which would smooth peaks and dips, are left out.", "A reflectance is a flat surface's at normal incidence, and the colour is that of its mirror reflection in daylight. They and ε are means over polarisations. The film is free-standing and has that mean ε, and the sunlight is AM1.5G. The sphere is far smaller than the wavelength, and a value for a range is a mean over photon energy.", "The lowest plasmon is taken as the first energy at which ε₁ rises through zero with an ε₂ under 2, or under 5 if that zero is sharp. The strongest peak of energy loss can lie far higher. Over 8 eV ε₁ often grazes zero, so the plasmon can be many eV wide, and another zero could have counted. Its energy hasn't been tested against measurement."], "values": {"unscreened_plasma_energy_of_free_electrons_eV": 5.06, "least_unscreened_plasma_energy_over_polarisations_eV": 4.82, "polarisation_of_plasmon_and_onset": "along a", "lowest_plasmon_eV": 23.43, "interband_onset_eV": null, "reflectance_percent": {"450 nm": 53, "550 nm": 60, "633 nm": 64, "650 nm": 65}, "permittivity_at_633_nm": {"ε1": -7.0, "ε2": 28}, "interband_ε2": {"0.5 eV": 82, "0.75 eV": 54, "1 eV": 47, "1.25 eV": 44, "1.5 eV": 40, "2 eV": 27, "3 eV": 16, "5 eV": 17}, "plasmonic_quality_−ε1/ε2_at_633_nm": 0.25, "colour_CIELAB": {"L*": 82, "a*": 0, "b*": 7, "C*": 7}, "sunlight_absorbed_by_an_opaque_piece_percent": 36, "daylight_through_a_10_nm_film_percent": 18, "width_of_hyperbolic_range_eV": 0.0, "absorption_of_a_small_sphere_in_water_um2_per_um3": {"400 to 700 nm": 13, "700 to 1350 nm": 3.4}, "mean_interband_ε2_from_800_to_2500_nm": 51}, "structure": {"cell": {"a": 3.229, "b": 4.547, "c": 9.032}, "sites": [["Ta", "1a", 0, 0, 0], ["Ta", "1c", 0, 0, 0.5], ["Ta", "2r", 0, 0.5, 0.25], ["W", "1f", 0.5, 0.5, 0], ["W", "2s", 0.5, 0, 0.2546], ["Rh", "1h", 0.5, 0.5, 0.5]], "relaxed_in": "r²SCAN", "starting_structure": "a calculated one from the Alexandria database"}, "ground_state": {"method": "r²SCAN", "program": "dft", "energy_above_hull_meV_per_atom": 20, "magnetic_order": "none"}, "notes_on_the_results": {"notes": ["The free electrons' plasma energy is 5.06 eV (5.4 along a, 4.8 along b and 4.9 along c). The plasmon is given for light polarised along a, where the crystal conducts best. That polarisation's ε₁ first rises through zero at 3.46 eV, but with an ε₂ of 14 that is too damped to count as a plasmon. The lowest zero that is sharp, or has little loss, is the plasmon at 23.43 eV.", "For light polarised along a, the ε₂ of the transitions between bands is already over 1 at 0.3 eV, the lowest energy that is looked at, so no onset is given. A clear window, in which it stays under 1 just above the plasmon, is looked for only where the plasmon lies under 5 eV.", "At 633 nm, depending on the polarisation, it reflects 65% along a, 64% along b and 62% along c, a contrast of 3 points.", "The absorption of a small sphere of it in water has no strong, clear peak between 0.5 and 5 eV, but rises to 29 μm² per μm³ by 5 eV. The sphere's plasmon needs ε₁ near −3.5 and a small ε₂.", "From 2.64 eV to 3.45 eV, ε₁ is negative for one polarisation and positive for another, and that is the widest of several such stretches. But to count as hyperbolic it has to be larger in size than ε₂ in both, and no such range is 0.05 eV wide. Within that stretch it comes nearest at 2.92 eV, where ε is −2.3 + 16i along a, 1.6 + 17i along b and 0.40 + 16i along c."]}, "run_times": {"this_property": ["r²SCAN single point with independent-particle optics (8 atoms, 440 k-points, 220-point k-mesh for the optics, 138 bands, k·p interpolation between the k-points): 1.9 min on 4 vCPUs (AMD EPYC)."]}}